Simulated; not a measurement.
{"formula": "Ba2Ca2P2O", "space_group": "I4/mmm", "property": "dielectric response", "method": {"name": "r²SCAN perturbation theory for the field, and r²SCAN+rVV10 finite displacements for the vibrations, at 0 K", "program": "dft", "known_error": "In our tests against measurements, in r²SCAN, electronic permittivities of main-group and closed-shell compounds were typically 4% too high (65 crystals), and static ones from 20 to 40 were 16% off (20, mostly measured at room temperature)."}, "notes": ["In our tests on crystals that have gaps under 1.5 eV and no Pb or Bi, the electronic permittivity was up to 40% off.", "The indices and the reflectance, at normal incidence, hold well below the gap and above the vibrations, and the polarisability is by Clausius and Mossotti's relation. A single permittivity is a mean over directions, and the single index and the reflectance follow from the mean electronic permittivity. The principal indices are listed lowest first, and the birefringence is their spread.", "Tensors have x along a and y in the plane of a and b, and a Born tensor is that of the atom at its site's listed position, with a row for each direction of the field.", "The listed frequencies are harmonic, at Γ and transverse, with each degenerate set given once. Stability away from Γ wasn't calculated."], "caution": "Some of these results are doubtful; see the notes after them.", "values": {"static_permittivity": 21.8, "electronic_permittivity": 7.13, "ionic_permittivity": 14.7, "refractive_index": 2.67, "principal_refractive_indices": [2.494, 2.753, 2.753], "birefringence": 0.258, "reflectance_below_the_gap": 0.207, "electronic_polarisability_Å3_per_formula_unit": 28.5, "static_permittivity_tensor": [[23.2, 0, 0], [0, 23.2, 0], [0, 0, 19.2]], "electronic_permittivity_tensor": [[7.58, 0, 0], [0, 7.58, 0], [0, 0, 6.22]], "born_charges_e": [{"site": "Ba", "mean": 2.65, "tensor": [[2.78, 0, 0], [0, 2.78, 0], [0, 0, 2.41]]}, {"site": "Ca", "mean": 2.29, "tensor": [[2.7, 0, 0], [0, 2.08, 0], [0, 0, 2.09]]}, {"site": "P", "mean": -3.43, "tensor": [[-3.61, 0, 0], [0, -3.61, 0], [0, 0, -3.09]]}, {"site": "O", "mean": -3.02, "tensor": [[-3.12, 0, 0], [0, -3.12, 0], [0, 0, -2.83]]}], "infrared_active_frequencies_cm-1": [93, 131, 169, 203, 250, 299, 371], "permittivity_that_each_adds": [2.15, 3.04, 7.41, 0.74, 0.06, 0.53, 0.77], "other_optical_frequencies_cm-1": [73, 105, 140, 166, 239], "highest_polar_longitudinal_frequency_cm-1": 411}, "structure": {"cell": {"a": 4.629, "c": 16.609}, "sites": [["Ba", "4e", 0, 0, 0.1706], ["Ca", "4c", 0, 0.5, 0], ["P", "4e", 0, 0, 0.3759], ["O", "2a", 0, 0, 0]], "relaxed_in": "r²SCAN+rVV10", "starting_structure": "a calculated one, made by putting other elements into a structure from the Materials Project or the Crystallography Open Database and relaxing it with the learned potential PET-OMat"}, "ground_state": {"method": "r²SCAN+rVV10", "program": "dft", "energy_above_hull_meV_per_atom": 0, "magnetic_order": "none"}, "notes_on_the_results": {"notes": ["The least direct gap is only 0.76 eV in r²SCAN+rVV10, whose gaps are usually too narrow, so the electronic permittivity and the figures that grow with it may be too large. In our tests r²SCAN's ε∞ was 7% above measurement in GaAs, but 29% in Cu₂O, whose band edge has d states.", "Of the 14.7 that the ions add to the mean permittivity, 7.41 comes from the vibration at 169 cm⁻¹ (kinetic energy 69% P and 29% Ca), 3.04 from that at 131 cm⁻¹ (34% Ba, 32% P, 20% O and 14% Ca) and 2.15 from that at 93 cm⁻¹ (48% Ca, 34% Ba and 12% P). The polar vibrations' mean frequency, weighted by what each adds and taken over inverse squares, is 144 cm⁻¹.", "The lowest optical vibration's kinetic energy is 95% Ba, and the highest one's 79% O and 21% Ca.", "The structure's symmetry forbids piezoelectricity.", "The remaining notes are on the crystal's structure and ground state.", "At its size, the gap in r²SCAN+rVV10 is typically 20 to 40% too narrow, by our tests, and can be under half the real one."]}, "run_times": {"this_property": ["r²SCAN+rVV10 finite-difference Γ-point phonons with their ground state (7 atoms, 243 k-points): 38 s on 16 vCPUs (AMD EPYC).", "r²SCAN DFPT permittivity and Born charges with their ground state (7 atoms, 243 k-points, further k-points of its own for the field's response): 37 s on 16 vCPUs (AMD EPYC).", "Together these used 20 vCPU-minutes."]}}